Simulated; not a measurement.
{"formula": "Ag2GaGeS4", "space_group": "I-4", "property": "magnetic moments under pressure", "method": {"name": "r²SCAN, from cells of slightly less and more volume with the shape and atoms relaxed, at 0 K", "program": "dft", "known_error": "In our tests of r²SCAN on three strongly magnetic metals, the net moment's fall with pressure was within 12% of the measured one in two of them, but three times too small in YFe₂, and in 29 crystals whose d ln m/d ln V was 1 or more, another meta-GGA found no magnetic order in half, and typically differed by a factor of two in the rest."}, "caution": "Some of these results are doubtful; see the notes after them.", "structure": {"cell": {"a": 5.771, "c": 10.85}, "sites": [["Ag", "2a", 0, 0, 0], ["Ag", "2c", 0, 0.5, 0.25], ["Ga", "2b", 0, 0, 0.5], ["Ge", "2d", 0, 0.5, 0.75], ["S", "8g", 0.221, 0.2397, 0.6209]], "relaxed_in": "r²SCAN", "starting_structure": "a calculated one from the Alexandria database"}, "values": {"log_moment_slope_with_log_volume": 0.55, "hydrostatic_bulk_modulus_GPa": 61.2}, "ground_state": {"method": "r²SCAN", "program": "dft", "energy_above_hull_meV_per_atom": 112, "magnetic_order": "ferromagnetic", "kind_of_order_is_decided_in_this_method": false}, "notes_on_the_results": {"notes": ["With 2% less and more volume (steps of 0.02 in ln V), and the shape and atoms relaxed, in the same magnetic order, the pressure changes by +1.28 and −1.17 GPa, which is a bulk modulus of 61.2 GPa. Each 1% of volume changes a by 0.29% and c by 0.42%.", "The integral of the spin density's size, which is 0.12 μB per atom, changes by −1.19% when squeezed and by +1.00% when stretched, so d ln m/d ln V is 0.55. The net moment changes by −0.009 and +0.007 μB per formula unit.", "In this method a strain lowers the structure's energy, so it is mechanically unstable, and these results are for it with its symmetry kept.", "The remaining notes are on the crystal's structure and ground state.", "The magnetic order is undecided, since the lowest states are too close to rank with confidence. DFT often gives a metal weak moments that the real one lacks, so this one's may not be real."]}, "run_times": {"this_property": ["r²SCAN relaxation in a fixed cell, 7 runs (8 atoms, 576 k-points, spin-polarised): from 17 s (1 step) to 98 s (3 steps) on 16 vCPUs, summing to 5.3 min."]}}